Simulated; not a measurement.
{"formula": "KMnO4", "space_group": "Pnma", "property": "band gap", "method": {"name": "HSE06, without phonons or spin–orbit coupling, but for the values that name the coupling", "program": "dft", "known_error": "In our tests on eight compounds of Cr, Fe, Co or Ni without moments, HSE06's gap was always wider than the measured one, by 0.5 to 2.3 eV, about as much as it lay above plain r²SCAN's."}, "notes": ["HSE06's band edges were sought on its k-mesh, at points where the ground state's bands lie at or near their edges, and where its own levels pointed to a narrower gap. So a place that symmetry doesn't fix is usually taken from those bands, and is only rough.", "Coordinates of k are in the reciprocal axes of the conventional cell."], "caution": "The crystal's structure or ground state is in some doubt; see the notes after the results.", "structure": {"cell": {"a": 9.037, "b": 5.649, "c": 7.361}, "sites": [["K", "4c", 0.1816, 0.25, 0.1572], ["Mn", "4c", 0.0628, 0.25, 0.6923], ["O", "4c", 0.1877, 0.25, 0.5397], ["O", "4c", 0.403, 0.25, 0.8981], ["O", "8d", 0.0811, 0.0194, 0.8163]], "relaxed_in": "r²SCAN", "starting_structure": "a calculated one from the Materials Project"}, "values": {"band_gap_eV": 3.32, "gap_type": "indirect, but nearly direct", "valence_top_at": "near k = (0, 0, 0.33)", "conduction_bottom_at": "Γ", "least_direct_gap_eV": 3.35, "least_direct_gap_at": "near k = (0, 0, 0.25)", "band_gap_with_spin_orbit_eV": 3.32}, "ground_state": {"method": "r²SCAN", "program": "dft", "energy_above_hull_meV_per_atom": 25, "band_gap_eV": 2.26, "magnetic_order": "none"}, "notes_on_the_results": {"notes": ["At their nearest, the two edges' k-points lie 0.28 Å⁻¹ apart.", "Spin–orbit coupling doesn't change the gap in r²SCAN on this structure, and so is taken not to change HSE06's.", "The remaining notes are on the crystal's structure and ground state.", "The crystal's relaxation moved far from the starting structure."]}, "run_times": {"this_property": ["HSE06 single point with band energies (24 atoms, 36 k-points, bands at 9 k-points): 49 s on 16 vCPUs (AMD EPYC).", "r²SCAN+SOC single point with band energies (24 atoms, 24 k-points, with a search for the band edges over many further k-points): 21 s on 16 vCPUs (AMD EPYC).", "Together these used 19 vCPU-minutes.", "Of these, the runs added for a study of the band edges with spin–orbit coupling (methods run: r²SCAN+SOC) used 5.6 vCPU-minutes.", "A calculation may also rest on runs that weren't added for it."]}}